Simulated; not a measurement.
{"formula": "GdPd2Ge", "space_group": "Pnma", "property": "electric field gradients and quadrupole couplings", "method": {"name": "r²SCAN", "program": "our DFT code", "known_error": "In our tests on 74 crystals, none a known magnet or with a U, 83 quadrupole couplings lay typically 10% from the measured ones, but small ones can be far off, and in four salts with nearly degenerate d orbitals Fe's Mössbauer splittings were mostly 1.6 to 3 times too large."}, "notes": ["The gradients are for atoms at rest. Vzz is the tensor's principal value of largest size. A coupling is the size of eQVzz/h, for the isotope's tabulated quadrupole moment Q (Stone, IAEA, INDC(NDS)-0833, 2021).", "Spin–orbit coupling is left out, which can move the gradients at and beside Gd. In our tests it moved some heavy elements' by next to nothing, and Bi's in Bi₂Se₃ by over half.", "The gradient at Pd is what is left of large parts that cancel. In our repeats of gradients over 0.3 × 10²¹ V/m² that passed our other checks, our DFT code's and VASP's sizes differed by over a quarter at 3 of 36 sites of Pd and 12 of 55 of Pt.", "The gradient at Gd is less sure than the known error says: in our tests on three metals, Gd's was 0.4 to 1.6 times the measured one.", "The gradients are those of the magnetic state, whose order, uneven filling of the orbitals or slight distortion can give a site a gradient or an asymmetry that the structure's symmetry forbids. Where it makes a site's atoms differ, the largest is given. An NQR line leaves out the hyperfine field of that order, which would split it.", "The remaining notes are on the crystal's structure and ground state.", "r²SCAN can choose the wrong magnetic order in a metal."], "caution": "Some of these results are doubtful; see the notes after them.", "values": {"sites": {"Gd": {"Vzz_1e21_V_per_m2": 7.75, "asymmetry": 0.75, "Vzz_axis": "along b", "isotope": "155Gd", "quadrupole_coupling_size_MHz": 238, "highest_NQR_line_MHz": 130}, "Pd": {"Vzz_1e21_V_per_m2": -6.01, "asymmetry": 0.6, "isotope": "105Pd", "quadrupole_coupling_size_MHz": 95.9, "highest_NQR_line_MHz": 27.1}, "Ge": {"Vzz_1e21_V_per_m2": 4.93, "asymmetry": 0.84, "isotope": "73Ge", "quadrupole_coupling_size_MHz": 23.3, "highest_NQR_line_MHz": 3.66}}}, "structure": {"cell": {"a": 7.49, "b": 7.039, "c": 5.616}, "sites": [["Gd", "4c", 0.032, 0.25, 0.1479], ["Pd", "8d", 0.1791, 0.0517, 0.5885], ["Ge", "4c", 0.3791, 0.25, 0.8514]], "relaxed_in": "r²SCAN", "starting_structure": "a calculated one from the Open Quantum Materials Database"}, "ground_state": {"method": "r²SCAN", "program": "our DFT code", "energy_above_hull_meV_per_atom": 0, "magnetic_order": "ferromagnetic", "kind_of_order_is_decided_in_this_method": false}, "notes_on_the_results": {"notes": ["At Pd and Ge, a coarser mesh of k-points may change the gradient by up to a quarter, or by 0.04 × 10²¹ V/m² where it is small.", "Where the asymmetry is near 1, Vzz's sign and axis say little.", "The remaining notes are on the crystal's structure and ground state.", "The magnetic order is undecided, since the lowest states are too close to rank with confidence."]}, "run_times": {"this_property": ["Our DFT code, r²SCAN single point with electric field gradients, 2 runs (16 atoms, spin-polarised): 1.9 min (300 k-points) and 3.6 min (672 k-points) on 16 vCPUs (AMD EPYC)."]}}